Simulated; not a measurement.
{"formula": "SrLa2HfO6", "space_group": "R3", "property": "electronic permittivity and Born charges", "method": {"name": "HSE06 perturbation theory, with the ions held, on the structure from r²SCAN", "program": "dft", "known_error": "In our tests of HSE06 on 19 crystals without moments, the electronic permittivity was typically 2% from the measured one, and at worst 35% too low."}, "notes": ["The indices and the reflectance, at normal incidence, hold well below the gap and above the vibrations, and the polarisability is by Clausius and Mossotti's relation. A single permittivity is a mean over directions, and the single index and the reflectance follow from the mean electronic permittivity. The principal indices are listed lowest first, and the birefringence is their spread.", "Tensors have x along a and y in the plane of a and b, and a Born tensor is that of the atom at its site's listed position, with a row for each direction of the field. An element's sites are numbered in the structure's order.", "The structure's stability wasn't tested in HSE06.", "The values leave out spin–orbit coupling.", "The remaining notes are on the crystal's structure and ground state.", "The gap in r²SCAN is typically 20 to 30% too narrow, by our tests."], "values": {"electronic_permittivity": 3.79, "refractive_index": 1.95, "principal_refractive_indices": [1.912, 1.966, 1.966], "birefringence": 0.054, "reflectance_below_the_gap": 0.103, "electronic_polarisability_Å3_per_formula_unit": 18.3, "electronic_permittivity_tensor": [[3.86, 0, 0], [0, 3.86, 0], [0, 0, 3.66]], "born_charges_e": [{"site": "Sr", "mean": 2.56, "tensor": [[2.65, 0.05, 0], [-0.05, 2.65, 0], [0, 0, 2.4]]}, {"site": "La1", "mean": 4.01, "tensor": [[4.42, -0.23, 0], [0.23, 4.42, 0], [0, 0, 3.18]]}, {"site": "La2", "mean": 4.12, "tensor": [[4.08, 0.01, 0], [-0.01, 4.08, 0], [0, 0, 4.21]]}, {"site": "Hf", "mean": 4.73, "tensor": [[4.87, 0.27, 0], [-0.27, 4.87, 0], [0, 0, 4.44]]}, {"site": "O1", "mean": -2.55, "tensor": [[-2.52, -0.29, -0.61], [-0.26, -2.89, -0.4], [-0.76, -0.48, -2.24]]}, {"site": "O2", "mean": -2.59, "tensor": [[-3.07, 0.39, 0.1], [0.43, -2.21, 0.36], [0.07, 0.38, -2.5]]}]}, "structure": {"cell": {"a": 6.019, "c": 15.192}, "sites": [["Sr", "3a", 0, 0, 0], ["La", "3a", 0, 0, 0.228], ["La", "3a", 0, 0, 0.7294], ["Hf", "3a", 0, 0, 0.5098], ["O", "9b", 0.0538, 0.3409, 0.1129], ["O", "9b", 0.0648, 0.6626, 0.2699]], "relaxed_in": "r²SCAN", "starting_structure": "a calculated one from the Alexandria database"}, "ground_state": {"method": "r²SCAN", "program": "dft", "energy_above_hull_meV_per_atom": 75, "magnetic_order": "none"}, "run_times": {"this_property": ["HSE06 single point (10 atoms, 16 k-points): 10 s on 16 vCPUs (Intel Xeon).", "HSE06 DFPT permittivity and Born charges with their ground state (10 atoms, 16 k-points, further k-points of its own for the field's response): 39 s on 16 vCPUs (Intel Xeon).", "Together these used 13 vCPU-minutes."]}}